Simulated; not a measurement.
{"formula": "Na4Ga3Ge3O12Br", "space_group": "P-43n", "property": "elastic stiffness", "method": {"name": "r²SCAN, from the stresses under strains of about 1% with the atoms relaxed, at 0 K", "program": "dft", "known_error": "In our tests of r²SCAN on semiconductors and insulators without moments, the bulk modulus was typically 6% from the measured one (167 crystals), and the shear modulus 4%, mostly too high (57)."}, "notes": ["The constants are the independent ones, in Voigt's notation.", "The first three moduli are a polycrystal's, as Hill's means of Reuss's and Voigt's bounds, and they give the sound speeds and the Debye temperature. The hydrostatic bulk modulus is a single crystal's, in the limit of zero pressure. The minimum conductivity is Cahill's estimate of what vibrations alone would carry in the same solid fully disordered, at high temperature, and isn't the crystal's.", "An elastically stable crystal can still have unstable vibrations.", "The remaining notes are on the crystal's structure and ground state.", "The gap in r²SCAN is typically 20 to 30% too narrow, by our tests."], "structure": {"cell": {"a": 9.176}, "sites": [["Na", "8e", 0.1768, 0.1768, 0.1768], ["Ga", "6c", 0.25, 0.5, 0], ["Ge", "6d", 0.25, 0, 0.5], ["O", "24i", 0.0787, 0.3604, 0.6467], ["Br", "2a", 0, 0, 0]], "relaxed_in": "r²SCAN", "starting_structure": "a calculated one from the Materials Cloud three-dimensional crystals database, as copied in the data set Massive Atomic Diversity"}, "values": {"bulk_modulus_GPa": 56.6, "shear_modulus_GPa": 20.5, "young_modulus_GPa": 54.8, "poisson_ratio": 0.34, "elastically_stable": true, "elastic_constants_GPa": {"C11": 75.2, "C12": 47.2, "C44": 26.4}, "density_g_per_cm3": 3.4, "hydrostatic_bulk_modulus_GPa": 56.6, "bulk_modulus_bounds_GPa": [56.6, 56.6], "shear_modulus_bounds_GPa": [19.5, 21.4], "universal_anisotropy_index": 0.5, "bulk_over_shear_modulus": 2.76, "young_moduli_along_x_y_z_GPa": [38.8, 38.8, 38.8], "linear_compressibilities_along_x_y_z_per_TPa": [5.9, 5.9, 5.9], "longitudinal_sound_speed_km_per_s": 4.97, "transverse_sound_speed_km_per_s": 2.45, "mean_sound_speed_km_per_s": 2.75, "debye_temperature_K": 320, "minimum_lattice_thermal_conductivity_W_per_m_K": 0.84}, "ground_state": {"method": "r²SCAN", "program": "dft", "energy_above_hull_meV_per_atom": 0, "magnetic_order": "none"}, "run_times": {"this_property": ["r²SCAN relaxation in a fixed cell for the elastic constants, 3 runs (46 atoms, 32 k-points): from 19 s (4 steps) to 46 s (5 steps) on 16 vCPUs (AMD EPYC), summing to 1.8 min."]}}